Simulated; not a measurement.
{"series": "P on O's site in different crystals, at a charge of −1, as a scatterer of heat", "what_changes": "the host, in order of its own conductivity", "about": "These values are gathered from the members' own records, and the series may have further members that aren't given here. A pair of members is compared in the methods that have both. The methods disagree on it if two put it in opposite orders, each by more than any stated margin, and it's otherwise too close to tell if one is within that margin. Signs are counted likewise. A percentage is null where the mean size is within the margin. Agreement between methods doesn't show that they're right.", "quantities": [{"quantity": "the thermal resistivity that 1e20 defects per cm³ add at 300 K, in m K/kW", "methods_and_checks": ["Each value is from VASP's force constants in that method, our T-matrix for one defect, and phono3py's Boltzmann equation, with our own sum over the three lowest branches. HSE06 and PBEsol take part of their force constants from r²SCAN, so the three aren't independent. Scattering by free carriers is left out, and for dopants that give them the measured added resistivity is typically four times r²SCAN's. For other impurities r²SCAN's is typically off by a factor of 1.6, either way. Both missed our pass mark of 1.5. Defects nearly always lower the conductivity, so the tally of signs says little here."], "members": [{"member": "monoclinic HfO2", "note": "It's at 4e (0.4295, 0.1655, 0.6568). In r²SCAN the guest has moved 0.8 Å off the site of the O that it replaces, so it isn't a plain substitution.", "r²SCAN": 21.9, "HSE06": 22.5, "PBEsol": 21.9}, {"member": "α-Ga2O3", "r²SCAN": 17.3, "HSE06": 18.9, "PBEsol": 16.9}, {"member": "β-Ga2O3", "note": "It's at 4i (0.4963, 0, 0.7561). In r²SCAN the guest has moved 0.6 Å off the site of the O that it replaces, so it isn't a plain substitution.", "r²SCAN": 15.7, "HSE06": 15.8, "PBEsol": 15.9}, {"member": "ordered InGaZnO4", "note": "It's at 3a (0, 0, 0.0973).", "r²SCAN": 17.8, "HSE06": 19.8, "PBEsol": 19.0}, {"member": "Al2O3", "r²SCAN": 9.02, "HSE06": 9.22, "PBEsol": 9.41}, {"member": "ZnO", "r²SCAN": 9.82, "HSE06": 9.07, "PBEsol": 11.0}, {"member": "MgO", "r²SCAN": 8.55, "HSE06": 8.45, "PBEsol": 9.13}, {"member": "BeO", "r²SCAN": 3.02, "HSE06": 2.94, "PBEsol": 2.99}], "agreement": {"all methods": {"on_each_member's_sign": {"agree": 8, "disagree": 0}, "on_each_pair's_order": {"agree": 27, "disagree": 1}}, "HSE06 against r²SCAN": {"on_each_member's_sign": {"agree": 8, "disagree": 0}, "on_each_pair's_order": {"agree": 27, "disagree": 1}, "mean_difference": 0.446, "mean_absolute_difference_as_percent_of_the_mean_size": 5.3, "mean_absolute_difference_in_changes_between_members_as_percent_of_their_mean_size": 14.3}, "PBEsol against r²SCAN": {"on_each_member's_sign": {"agree": 8, "disagree": 0}, "on_each_pair's_order": {"agree": 28, "disagree": 0}, "mean_difference": 0.39, "mean_absolute_difference_as_percent_of_the_mean_size": 3.9, "mean_absolute_difference_in_changes_between_members_as_percent_of_their_mean_size": 9.2}}}, {"quantity": "the fall in the conductivity, as a mean over directions, at 300 K with 1e20 defects per cm³, in per cent", "methods_and_checks": ["Each value is from VASP's force constants in that method, our T-matrix for one defect, and phono3py's Boltzmann equation, with our own sum over the three lowest branches. HSE06 and PBEsol take part of their force constants from r²SCAN, so the three aren't independent. Scattering by free carriers is left out, and for dopants that give them the measured added resistivity is typically four times r²SCAN's. For other impurities r²SCAN's is typically off by a factor of 1.6, either way. Both missed our pass mark of 1.5. Defects nearly always lower the conductivity, so the tally of signs says little here."], "members": [{"member": "monoclinic HfO2", "note": "It's at 4e (0.4295, 0.1655, 0.6568). In r²SCAN the guest has moved 0.8 Å off the site of the O that it replaces, so it isn't a plain substitution.", "r²SCAN": 22.2, "HSE06": 22.7, "PBEsol": 22.5}, {"member": "α-Ga2O3", "r²SCAN": 21.8, "HSE06": 21.6, "PBEsol": 20.3}, {"member": "β-Ga2O3", "note": "It's at 4i (0.4963, 0, 0.7561). In r²SCAN the guest has moved 0.6 Å off the site of the O that it replaces, so it isn't a plain substitution.", "r²SCAN": 23.0, "HSE06": 20.6, "PBEsol": 21.5}, {"member": "ordered InGaZnO4", "note": "It's at 3a (0, 0, 0.0973).", "r²SCAN": 30.5, "HSE06": 33.5, "PBEsol": 30.7}, {"member": "Al2O3", "r²SCAN": 25.9, "HSE06": 25.3, "PBEsol": 25.3}, {"member": "ZnO", "r²SCAN": 30.9, "HSE06": 31.9, "PBEsol": 32.5}, {"member": "MgO", "r²SCAN": 30.1, "HSE06": 30.2, "PBEsol": 31.6}, {"member": "BeO", "r²SCAN": 51.3, "HSE06": 52.6, "PBEsol": 52.3}], "agreement": {"margin": 1.0, "all methods": {"on_each_member's_sign": {"agree": 8, "disagree": 0}, "on_each_pair's_order": {"agree": 22, "disagree": 1, "too_close_to_tell": 5}}, "HSE06 against r²SCAN": {"on_each_member's_sign": {"agree": 8, "disagree": 0}, "on_each_pair's_order": {"agree": 22, "disagree": 0, "too_close_to_tell": 6}, "mean_difference": 0.338, "mean_absolute_difference_as_percent_of_the_mean_size": 3.9, "mean_absolute_difference_in_changes_between_members_as_percent_of_their_mean_size": 18.5}, "PBEsol against r²SCAN": {"on_each_member's_sign": {"agree": 8, "disagree": 0}, "on_each_pair's_order": {"agree": 23, "disagree": 0, "too_close_to_tell": 5}, "mean_difference": 0.125, "mean_absolute_difference_as_percent_of_the_mean_size": 3.5, "mean_absolute_difference_in_changes_between_members_as_percent_of_their_mean_size": 15.0}}}, {"quantity": "the guest's mean stiffness against being moved alone, as a change in per cent from that of the atom that it replaces", "methods_and_checks": ["Each value is from VASP's force constants in that method, our T-matrix for one defect, and phono3py's Boltzmann equation, with our own sum over the three lowest branches. HSE06 and PBEsol take part of their force constants from r²SCAN, so the three aren't independent. Scattering by free carriers is left out, and for dopants that give them the measured added resistivity is typically four times r²SCAN's. For other impurities r²SCAN's is typically off by a factor of 1.6, either way. Both missed our pass mark of 1.5."], "members": [{"member": "monoclinic HfO2", "note": "It's at 4e (0.4295, 0.1655, 0.6568). In r²SCAN the guest has moved 0.8 Å off the site of the O that it replaces, so it isn't a plain substitution.", "r²SCAN": 15.0, "HSE06": 13.0, "PBEsol": 11.0}, {"member": "α-Ga2O3", "r²SCAN": 61.0, "HSE06": 62.0, "PBEsol": 61.0}, {"member": "β-Ga2O3", "note": "It's at 4i (0.4963, 0, 0.7561). In r²SCAN the guest has moved 0.6 Å off the site of the O that it replaces, so it isn't a plain substitution.", "r²SCAN": 12.0, "HSE06": 12.0, "PBEsol": 11.0}, {"member": "ordered InGaZnO4", "note": "It's at 3a (0, 0, 0.0973).", "r²SCAN": 28.0, "HSE06": 31.0, "PBEsol": 30.0}, {"member": "Al2O3", "r²SCAN": 64.0, "HSE06": 62.0, "PBEsol": 62.0}, {"member": "ZnO", "r²SCAN": 26.0, "HSE06": 25.0, "PBEsol": 25.0}, {"member": "MgO", "r²SCAN": 99.0, "HSE06": 91.0, "PBEsol": 94.0}, {"member": "BeO", "r²SCAN": 44.0, "HSE06": 40.0, "PBEsol": 38.0}], "agreement": {"margin": 2.0, "all methods": {"on_each_member's_sign": {"agree": 8, "disagree": 0}, "on_each_pair's_order": {"agree": 25, "disagree": 0, "too_close_to_tell": 3}}, "HSE06 against r²SCAN": {"on_each_member's_sign": {"agree": 8, "disagree": 0}, "on_each_pair's_order": {"agree": 25, "disagree": 0, "too_close_to_tell": 3}, "mean_difference": -1.62, "mean_absolute_difference_as_percent_of_the_mean_size": 6.0, "mean_absolute_difference_in_changes_between_members_as_percent_of_their_mean_size": 11.2}, "PBEsol against r²SCAN": {"on_each_member's_sign": {"agree": 8, "disagree": 0}, "on_each_pair's_order": {"agree": 25, "disagree": 0, "too_close_to_tell": 3}, "mean_difference": -2.12, "mean_absolute_difference_as_percent_of_the_mean_size": 6.0, "mean_absolute_difference_in_changes_between_members_as_percent_of_their_mean_size": 9.3}}}]}